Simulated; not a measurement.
{"formula": "W2(HPO4)3(PO4)", "space_group": "P1", "property": "relaxed structure and formation energy", "method": {"name": "r²SCAN+U (U = 3 eV on W)", "program": "dft", "known_error": "On oxides and halides with a U in our tests, it missed measured formation enthalpies by 0.03 eV per atom and volumes by 1% on average. Its competing phases and elements may have used any of our builds. Put on one zero, their energies agreed within 0.13 meV per atom in nine of ten, but about one magnetic run in fifty ended in another state."}, "notes": ["A learned potential took the relaxation's first steps, and DFT finished it. No distortion of lower symmetry was looked for, except any that an order of spins or orbitals brings, so the crystal may be unstable against one.", "The values with spin–orbit coupling rest on a further run, with no atom moved and the spins started along c. All the others leave it out.", "The hull is built from a list of measured and predicted phases of these elements, in the same method. Most of those were relaxed by a learned potential and then loosely by DFT, which in a few left the potential's cell as it was.", "The energies of the metals with a U, and of O₂, F₂ and Cl₂, each have a shift that is fitted to measured formation enthalpies.", "A label such as W1 counts that element's sites, in the structure's order.", "The formation energy is relative to W's fitted energy, H₂ molecules, black P (measured enthalpies usually start from red P or else from white P, which lies higher) and O₂'s fitted energy.", "Our list of phases has no other structure of this formula, so none was compared.", "The formation energy isn't corrected for spin–orbit coupling.", "The gap in r²SCAN+U may be too narrow, but a U on Mo or W can also open a gap in a crystal that is really a metal.", "The magnetic orders were compared without spin–orbit coupling, which is strong on W, and can change which is lowest.", "r²SCAN+U can choose the wrong magnetic order, or give one to a crystal that really has none."], "caution": "Some of these results are doubtful; see the notes after them.", "values": {"formation_energy_eV_per_atom": -2.102, "energy_above_hull_meV_per_atom": 23, "band_gap_eV": 1.45, "gap_is_direct": false, "least_direct_gap_eV": 1.48, "density_g_per_cm3": 4.35, "volume_Å3_per_atom": 11.47, "magnetic_order": "ferromagnetic", "kind_of_order_is_decided_in_this_method": true, "net_moment_μB_per_formula_unit": 3.0, "band_gap_with_spin_orbit_eV": 1.41, "dimensions_of_bonding": 3, "is_polar": true, "nearest_neighbours_Å": {"H–O": 0.98, "P–O": 1.48, "W–O": 1.88}, "neighbours": {"W1": "6 O at 1.97 to 2.11 Å [WO₆ octahedron, angles 86 to 95°]", "W2": "6 O at 1.88 to 2.01 Å [WO₆ octahedron, angles 87 to 94°]", "H1 and H3": "1 O at 0.98 to 0.99 Å, facing 1 O at 1.72 to 1.74 Å (O–H···O 170°)", "H2": "1 O at 1.04 Å, facing 1 O at 1.47 Å (O–H···O 174°)", "P1, P2, P3 and P4": "4 O at 1.48 to 1.60 Å", "O1, O3, O6, O7, O8, O9, O10, O12, O14, O15 and O16": "1 P at 1.51 to 1.56 Å and 1 W at 1.93 to 2.11 Å (P–O–W 136 to 166°)", "O2": "1 P at 1.60 Å and 1 W at 1.88 Å (P–O–W 161°)", "O4, O5 and O13": "1 H at 0.98 to 1.04 Å and 1 P at 1.52 to 1.54 Å", "O11": "1 H at 1.47 Å (bonded to another atom) and 1 P at 1.48 Å"}, "lowest_mixture_of_other_formulas": [{"formula": "WP2O7", "space_group": "P2_1", "share_of_atoms": 0.4, "formation_energy_eV_per_atom": -2.334, "structure_is_from": "the Materials Project"}, {"formula": "H3PO4", "space_group": "P2_1/c", "share_of_atoms": 0.32, "formation_energy_eV_per_atom": -1.684, "structure_is_from": "the Materials Project"}, {"formula": "WO(PO4)", "space_group": "P2_12_12_1", "share_of_atoms": 0.28, "formation_energy_eV_per_atom": -2.329, "structure_is_from": "the Materials Project"}], "energy_above_that_mixture_meV_per_atom": 23}, "structure": {"cell": {"a": 4.977, "b": 7.279, "c": 8.178, "alpha": 90.31, "beta": 90.47, "gamma": 104.61}, "sites": [["W", "1a", 0, 0, 0], ["W", "1a", 0.4989, 0.4958, 0.5037], ["H", "1a", 0.1426, 0.4309, 0.8944], ["H", "1a", 0.4541, 0.9839, 0.4886], ["H", "1a", 0.855, 0.5678, 0.1059], ["P", "1a", 0.1122, 0.7663, 0.3516], ["P", "1a", 0.3759, 0.7292, 0.8466], ["P", "1a", 0.6242, 0.2698, 0.1555], ["P", "1a", 0.8811, 0.2244, 0.6497], ["O", "1a", 0.0203, 0.7944, 0.1774], ["O", "1a", 0.1602, 0.3238, 0.5555], ["O", "1a", 0.1785, 0.8598, 0.8386], ["O", "1a", 0.2539, 0.5485, 0.9465], ["O", "1a", 0.2607, 0.9541, 0.4316], ["O", "1a", 0.2914, 0.6225, 0.3462], ["O", "1a", 0.3624, 0.1674, 0.0653], ["O", "1a", 0.4303, 0.6748, 0.6715], ["O", "1a", 0.5714, 0.3234, 0.3309], ["O", "1a", 0.6376, 0.8304, 0.9378], ["O", "1a", 0.7281, 0.0461, 0.5688], ["O", "1a", 0.7177, 0.381, 0.6576], ["O", "1a", 0.7417, 0.4508, 0.0549], ["O", "1a", 0.8234, 0.1405, 0.1622], ["O", "1a", 0.8423, 0.6745, 0.4478], ["O", "1a", 0.9816, 0.2063, 0.8256]], "relaxed_in": "r²SCAN+U (U = 3 eV on W)", "before_relaxation": {"source": "a calculated one from the Alexandria database", "space_group": "P1", "cell": {"a": 5.045, "b": 7.364, "c": 8.344, "alpha": 90.5, "beta": 90.65, "gamma": 104.72}, "sites": [["W", "1a", 0, 0, 0], ["W", "1a", 0.5003, 0.4969, 0.5031], ["H", "1a", 0.1414, 0.4282, 0.8905], ["H", "1a", 0.4614, 0.9862, 0.4902], ["H", "1a", 0.8576, 0.5696, 0.1093], ["P", "1a", 0.1133, 0.7673, 0.3522], ["P", "1a", 0.3773, 0.727, 0.8461], ["P", "1a", 0.6229, 0.272, 0.1558], ["P", "1a", 0.8821, 0.2253, 0.6486], ["O", "1a", 0.0251, 0.7956, 0.179], ["O", "1a", 0.1617, 0.3197, 0.5576], ["O", "1a", 0.1857, 0.86, 0.8409], ["O", "1a", 0.2526, 0.5464, 0.9425], ["O", "1a", 0.2652, 0.9525, 0.4325], ["O", "1a", 0.2843, 0.6194, 0.348], ["O", "1a", 0.3596, 0.1741, 0.0666], ["O", "1a", 0.4305, 0.6746, 0.6724], ["O", "1a", 0.5719, 0.3247, 0.3296], ["O", "1a", 0.64, 0.8241, 0.9365], ["O", "1a", 0.725, 0.0487, 0.5676], ["O", "1a", 0.7252, 0.3844, 0.6554], ["O", "1a", 0.7439, 0.4524, 0.0582], ["O", "1a", 0.8154, 0.1397, 0.1601], ["O", "1a", 0.8416, 0.6794, 0.4453], ["O", "1a", 0.9775, 0.2053, 0.8235]]}}, "notes_on_the_results": {"notes": ["Through its 6 O, each W shares corners with 6 P. Through its 4 O, each P shares corners with 3 W.", "Occupations of the d shells' natural orbitals, out of 1 for each spin, with U = 3 eV on W: W1, majority 0.98, 0.97, 0.32, 0.28, 0.23 and minority 0.29, 0.27, 0.18, 0.13, 0.12; W2, majority 0.97, 0.36, 0.33, 0.30, 0.29 and minority 0.34, 0.33, 0.26, 0.25, 0.17.", "The electrons with a U may settle in several states, and this is the lowest that a search found in this cell.", "The band gap is indirect, from a point near k = (0.33, 0.05, 0.03) to the zone-boundary point k = (0, 0, 0.5). Both edges of the gap belong to the majority spin. The least direct gap within one spin lies at the zone-boundary point k = (0, 0.5, 0). Here k is in the reciprocal axes of the conventional cell."]}, "run_times": {"relaxation_and_ground_state": ["The learned potential PET-MAD, first guess at the structure, which DFT may not use (25 atoms): 16 s on 4 vCPUs (AMD EPYC).", "r²SCAN+U single point, 29 runs (spin-polarised): from 7 s (25 atoms, 24 k-points, light settings) to 3.6 min (50 atoms, 96 k-points) on 16 vCPUs, summing to 22 min.", "r²SCAN+U single point (25 atoms, 36 k-points, light settings): 30 s on 4 vCPUs (Intel Xeon).", "r²SCAN+U search for the lowest filling of the orbitals, 2 runs (25 atoms, 12 k-points, spin-polarised, light settings): 46 s to 7.4 min each on 4 vCPUs (Intel Xeon).", "r²SCAN+U relaxation (25 atoms, 72 k-points, spin-polarised, 12 steps): 79 s on 16 vCPUs (AMD EPYC).", "r²SCAN+U single point with band energies, 4 runs (25 atoms, spin-polarised): from 23 s (24 k-points, bands at 18 k-points) to 4.4 min (192 k-points, bands at 154 k-points) on 16 vCPUs (Intel Xeon), summing to 8.2 min.", "r²SCAN+U+SOC single point with band energies (25 atoms, 24 k-points, bands at 18 k-points): 74 s on 16 vCPUs (Intel Xeon).", "Together these used 9.4 vCPU-hours."]}}